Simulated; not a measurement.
{"material": "TiN(001) on Si-ended W₅Si₃(110) (W₅Si₃ structure)", "family": "metal films on silicides and a germanide", "design": {"metal": "TiN(001)", "substrate": "W5Si3(110):Si"}, "interface": "TiN(001) on Si-ended W₅Si₃(110) (W₅Si₃ structure)", "metal_structure": "rock salt", "model": "A clean film on a clean face, at 0 K. It is strained to a common cell with at least six of its atoms to a layer, and never to a smaller one or a multiple of that, even where the two lattices match, so it usually meets the face at many different sites. The work of adhesion is the work to part them, or twice the metal's surface energy if that is less. The contact angle follows from it by the Young–Dupré equation.", "method": "r²SCAN+rVV10 with PAW at 450 eV, in the DFT code. The learned potential PET-MAD searched for the face's reconstruction and the film's placing, and DFT relaxed the lowest that it found, with the ceramic's lower half held and the film's outer layers rigid. There is no dipole correction. Each material's crystal and surface energy, and an insulator's band edges, were calculated once beforehand, and aren't among this design's timed runs.", "check_against_measurements": {"summary": "No measurement of wetting was found for these crystals, so the values are unchecked. On insulating oxides and halides, the same method's changes were 0.73 J/m² off, against 0.84 for predicting none.", "properties": {}}, "warnings": ["This face's ending names its highest atoms, or an ionic crystal's highest cation, which needn't make up its whole outer plane.", "The film is perfectly ordered, and none of its elements is let gather at a face. Its contact angle is only formal."], "caution": "Some of these results are doubtful; see the notes after them.", "work_of_adhesion_J_per_m2": 1.42, "work_to_part_J_per_m2": 1.42, "work_to_part_before_sides_relax_J_per_m2": 1.93, "work_to_part_by_PET_MAD_J_per_m2": 0.6, "given_back_as_sides_relax_J_per_m2": {"film": 0.46, "ceramic": 0.05}, "contact_angle_degrees": 102, "metal_surface_energy_J_per_m2": 1.78, "ceramic_surface_energy_mean_of_both_faces_J_per_m2": 2.75, "first_layer_above_highest_ceramic_atom_angstrom": 2.1, "first_layer_to_nearest_ceramic_atom": {"N–W": {"least_angstrom": 3.45, "mean_angstrom": 3.8, "film_atoms": 15, "film_atoms_near_the_least": 6, "near_means_within_angstrom": 0.35}, "N–Si": {"least_angstrom": 1.88, "mean_angstrom": 3.04, "film_atoms": 15, "film_atoms_near_the_least": 1, "near_means_within_angstrom": 0.35}, "Ti–W": {"least_angstrom": 3.27, "mean_angstrom": 3.75, "film_atoms": 15, "film_atoms_near_the_least": 6, "near_means_within_angstrom": 0.35}, "Ti–Si": {"least_angstrom": 2.53, "mean_angstrom": 2.99, "film_atoms": 15, "film_atoms_near_the_least": 7, "near_means_within_angstrom": 0.35}}, "in_the_top_angstrom_of_a_cell_of_the_bare_face": "3 Si", "area_angstrom2": 133.9, "film_principal_strains": [0.0437, -0.0419], "angle_as_laid_between_film_shortest_in_plane_bond_and_face_shortest_repeat_degrees": 24.7, "k_mesh": [3, 2, 1], "crystals": ["W₅Si₃ is indexed in I4/mcm, with a = 9.601 Å, c = 4.930 Å, as DFT relaxed it. It started from the Materials Project's entry mp-31219, which PET-MAD relaxed first."], "structure_relaxed_by_PET_MAD": {"cell_angstrom": [[3.366, 9.269, 0.0], [-14.445, 0.0, 0.0], [0.0, 0.0, 32.501]], "elements": ["W", "W", "W", "W", "W", "W", "W", "W", "Si", "Si", "Si", "Si", "W", "W", "W", "W", "W", "W", "W", "W", "Si", "Si", "Si", "Si", "Si", "Si", "Si", "Si", "W", "W", "W", "W", "W", "W", "W", "W", "W", "W", "W", "W", "W", "W", "W", "W", "Si", "Si", "Si", "Si", "W", "W", "W", "W", "W", "W", "W", "W", "Si", "Si", "Si", "Si", "Si", "Si", "Si", "Si", "W", "W", "W", "W", "W", "W", "W", "W", "Si", "Si", "Si", "Si", "W", "W", "W", "W", "W", "W", "W", "W", "Si", "Si", "Si", "Si", "Si", "Si", "Si", "Si", "W", "W", "W", "W", "W", "W", "W", "W", "W", "W", "W", "W", "W", "W", "W", "W", "Si", "Si", "Si", "Si", "W", "W", "W", "W", "W", "W", "W", "W", "Si", "Si", "Si", "Si", "Si", "Si", "Si", "Si", "Ti", "Ti", "Ti", "Ti", "Ti", "Ti", "Ti", "Ti", "Ti", "Ti", "Ti", "Ti", "Ti", "Ti", "Ti", "N", "N", "N", "N", "N", "N", "N", "N", "N", "N", "N", "N", "N", "N", "N", "Ti", "Ti", "Ti", "Ti", "Ti", "Ti", "Ti", "Ti", "Ti", "Ti", "Ti", "Ti", "Ti", "Ti", "Ti", "N", "N", "N", "N", "N", "N", "N", "N", "N", "N", "N", "N", "N", "N", "N", "Ti", "Ti", "Ti", "Ti", "Ti", "Ti", "Ti", "Ti", "Ti", "Ti", "Ti", "Ti", "Ti", "Ti", "Ti", "N", "N", "N", "N", "N", "N", "N", "N", "N", "N", "N", "N", "N", "N", "N", "Ti", "Ti", "Ti", "Ti", "Ti", "Ti", "Ti", "Ti", "Ti", "Ti", "Ti", "Ti", "Ti", "Ti", "Ti", "N", "N", "N", "N", "N", "N", "N", "N", "N", "N", "N", "N", "N", "N", "N"], "positions_angstrom": [[-3.563, 3.916, 5.769], [-10.785, 3.916, 5.769], [-1.88, 8.55, 5.769], [-9.102, 8.55, 5.769], [-1.138, 3.035, 5.77], [-8.361, 3.035, 5.77], [0.544, 7.67, 5.77], [-6.678, 7.67, 5.77], [-3.191, 1.157, 5.5], [-10.413, 1.157, 5.5], [-1.508, 5.792, 5.5], [-8.73, 5.792, 5.5], [-0.924, 0.335, 6.568], [-8.146, 0.335, 6.568], [0.759, 4.969, 6.568], [-6.464, 4.969, 6.568], [-5.456, 1.98, 6.569], [-12.678, 1.98, 6.569], [-3.773, 6.614, 6.569], [-10.995, 6.614, 6.569], [-4.51, 4.259, 7.984], [-11.732, 4.259, 7.984], [-2.827, 8.893, 7.984], [-10.05, 8.893, 7.984], [-0.186, 2.692, 7.984], [-7.409, 2.692, 7.984], [1.497, 7.326, 7.984], [-5.726, 7.326, 7.984], [-2.771, 2.309, 7.965], [-9.994, 2.309, 7.965], [-1.088, 6.944, 7.965], [-8.311, 6.944, 7.965], [-3.608, 0.009, 7.967], [-10.83, 0.009, 7.967], [-1.925, 4.643, 7.967], [-9.147, 4.643, 7.967], [-5.428, 1.971, 9.3], [-12.65, 1.971, 9.3], [-3.745, 6.605, 9.3], [-10.968, 6.605, 9.3], [-0.952, 0.346, 9.299], [-8.175, 0.346, 9.299], [0.731, 4.98, 9.299], [-6.492, 4.98, 9.299], [-3.19, 1.16, 10.248], [-10.412, 1.16, 10.248], [-1.507, 5.794, 10.248], [-8.729, 5.794, 10.248], [-1.062, 3.008, 10.334], [-8.284, 3.008, 10.334], [0.621, 7.643, 10.334], [-6.601, 7.643, 10.334], [-3.636, 3.943, 10.335], [-10.859, 3.943, 10.335], [-1.953, 8.577, 10.335], [-9.176, 8.577, 10.335], [1.262, 3.476, 11.352], [-5.96, 3.476, 11.352], [2.945, 8.11, 11.352], [-4.277, 8.11, 11.352], [0.421, 1.159, 11.352], [-6.802, 1.159, 11.352], [2.104, 5.793, 11.352], [-5.119, 5.793, 11.352], [-4.479, 1.63, 12.371], [-11.703, 1.628, 12.376], [-2.794, 6.258, 12.367], [-10.019, 6.259, 12.368], [-1.899, 0.692, 12.369], [-9.124, 0.694, 12.369], [-0.215, 5.324, 12.378], [-7.439, 5.321, 12.373], [-2.349, 3.476, 12.461], [-9.574, 3.471, 12.461], [-0.667, 8.104, 12.454], [-7.89, 8.111, 12.454], [-0.097, 2.657, 13.393], [-7.321, 2.66, 13.4], [1.584, 7.299, 13.398], [-5.638, 7.296, 13.38], [-4.599, 4.294, 13.402], [-11.823, 4.297, 13.396], [-2.917, 8.927, 13.384], [-10.139, 8.924, 13.401], [-5.348, 1.947, 14.784], [-12.585, 1.943, 14.787], [-3.659, 6.571, 14.767], [-10.887, 6.568, 14.778], [-1.034, 0.382, 14.778], [-8.262, 0.38, 14.77], [0.665, 5.006, 14.79], [-6.573, 5.001, 14.783], [-0.254, 9.271, 14.717], [-7.486, 9.27, 14.73], [-1.918, 4.63, 14.739], [-9.15, 4.63, 14.733], [-2.773, 2.322, 14.736], [-10.004, 2.322, 14.743], [-1.069, 6.951, 14.733], [-8.303, 6.95, 14.72], [-4.537, 4.289, 16.156], [-11.756, 4.279, 16.166], [-2.852, 8.885, 16.112], [-10.107, 8.863, 16.156], [-0.165, 2.673, 16.163], [-7.383, 2.662, 16.159], [1.553, 7.36, 16.158], [-5.704, 7.337, 16.108], [-2.352, 3.452, 17.164], [-9.566, 3.494, 17.165], [-0.666, 8.12, 17.167], [-7.889, 8.099, 17.17], [-1.915, 0.651, 17.129], [-9.172, 0.696, 17.101], [-0.29, 5.373, 17.082], [-7.505, 5.36, 17.088], [-4.419, 1.594, 17.096], [-11.633, 1.577, 17.081], [-2.752, 6.255, 17.095], [-10.01, 6.306, 17.132], [0.443, 1.12, 18.125], [-6.726, 1.106, 18.141], [2.077, 5.834, 18.125], [-5.198, 5.846, 18.134], [-13.182, 3.474, 18.127], [-5.96, 3.48, 18.164], [-11.504, 8.114, 18.459], [-4.278, 8.108, 18.106], [-12.896, 9.737, 20.571], [-13.114, 6.497, 20.646], [-9.837, 12.742, 20.752], [-15.796, 9.651, 20.676], [-15.933, 6.553, 20.667], [-12.725, 12.781, 20.768], [-18.703, 9.624, 20.496], [-18.775, 6.595, 20.497], [-15.635, 12.737, 20.684], [-21.548, 9.661, 20.662], [-21.688, 6.565, 20.682], [-18.485, 12.748, 20.693], [-9.925, 9.722, 20.645], [-24.593, 6.476, 20.56], [-21.393, 12.701, 20.768], [-11.515, 8.113, 20.388], [-11.667, 4.966, 20.702], [-22.895, 11.209, 20.689], [-14.414, 8.1, 20.625], [-14.586, 5.008, 20.686], [-11.37, 11.251, 20.702], [-17.257, 8.127, 20.686], [-17.455, 5.016, 20.655], [-14.246, 11.229, 20.65], [-20.223, 8.092, 20.684], [-20.353, 5.019, 20.786], [-17.132, 11.2, 20.783], [-23.063, 8.122, 20.626], [-23.234, 4.991, 20.651], [-20.024, 11.204, 20.654], [-11.369, 11.175, 22.788], [-11.52, 8.109, 22.744], [-11.671, 5.043, 22.788], [-14.249, 11.183, 22.77], [-14.388, 8.112, 22.744], [-14.556, 5.04, 22.8], [-17.148, 11.183, 22.798], [-17.305, 8.114, 22.767], [-17.471, 5.049, 22.777], [-20.015, 11.167, 22.778], [-20.18, 8.104, 22.766], [-20.335, 5.035, 22.797], [-22.93, 11.176, 22.8], [-23.097, 8.107, 22.744], [-23.24, 5.035, 22.77], [-12.877, 9.645, 22.688], [-13.033, 6.57, 22.733], [-9.835, 12.743, 22.799], [-15.766, 9.648, 22.732], [-15.931, 6.571, 22.731], [-12.729, 12.753, 22.764], [-18.663, 9.641, 22.73], [-18.817, 6.577, 22.731], [-15.612, 12.744, 22.755], [-21.549, 9.646, 22.73], [-21.715, 6.57, 22.733], [-18.504, 12.743, 22.756], [-10.004, 9.646, 22.734], [-24.604, 6.573, 22.687], [-21.388, 12.733, 22.764], [-12.883, 9.654, 24.888], [-13.042, 6.564, 24.888], [-9.835, 12.743, 24.888], [-15.772, 9.654, 24.888], [-15.931, 6.564, 24.888], [-12.724, 12.743, 24.888], [-18.661, 9.654, 24.888], [-18.82, 6.564, 24.888], [-15.613, 12.743, 24.888], [-21.55, 9.654, 24.888], [-21.709, 6.564, 24.888], [-18.502, 12.743, 24.888], [-9.994, 9.654, 24.888], [-24.598, 6.564, 24.888], [-21.391, 12.743, 24.888], [-11.518, 8.109, 24.888], [-11.677, 5.02, 24.888], [-22.915, 11.199, 24.888], [-14.407, 8.109, 24.888], [-14.566, 5.02, 24.888], [-11.359, 11.199, 24.888], [-17.296, 8.109, 24.888], [-17.455, 5.02, 24.888], [-14.248, 11.199, 24.888], [-20.185, 8.109, 24.888], [-20.344, 5.02, 24.888], [-17.137, 11.199, 24.888], [-23.074, 8.109, 24.888], [-23.233, 5.02, 24.888], [-20.026, 11.199, 24.888], [-11.359, 11.199, 27.001], [-11.518, 8.109, 27.001], [-11.677, 5.02, 27.001], [-14.248, 11.199, 27.001], [-14.407, 8.109, 27.001], [-14.566, 5.02, 27.001], [-17.137, 11.199, 27.001], [-17.296, 8.109, 27.001], [-17.455, 5.02, 27.001], [-20.026, 11.199, 27.001], [-20.185, 8.109, 27.001], [-20.344, 5.02, 27.001], [-22.915, 11.199, 27.001], [-23.074, 8.109, 27.001], [-23.233, 5.02, 27.001], [-12.883, 9.654, 27.001], [-13.042, 6.564, 27.001], [-9.835, 12.743, 27.001], [-15.772, 9.654, 27.001], [-15.931, 6.564, 27.001], [-12.724, 12.743, 27.001], [-18.661, 9.654, 27.001], [-18.82, 6.564, 27.001], [-15.613, 12.743, 27.001], [-21.55, 9.654, 27.001], [-21.709, 6.564, 27.001], [-18.502, 12.743, 27.001], [-9.994, 9.654, 27.001], [-24.598, 6.564, 27.001], [-21.391, 12.743, 27.001]]}, "structure_relaxed_by_DFT": {"cell_angstrom": [[3.366, 9.269, 0.0], [-14.445, 0.0, 0.0], [0.0, 0.0, 32.501]], "elements": ["W", "W", "W", "W", "W", "W", "W", "W", "Si", "Si", "Si", "Si", "W", "W", "W", "W", "W", "W", "W", "W", "Si", "Si", "Si", "Si", "Si", "Si", "Si", "Si", "W", "W", "W", "W", "W", "W", "W", "W", "W", "W", "W", "W", "W", "W", "W", "W", "Si", "Si", "Si", "Si", "W", "W", "W", "W", "W", "W", "W", "W", "Si", "Si", "Si", "Si", "Si", "Si", "Si", "Si", "W", "W", "W", "W", "W", "W", "W", "W", "Si", "Si", "Si", "Si", "W", "W", "W", "W", "W", "W", "W", "W", "Si", "Si", "Si", "Si", "Si", "Si", "Si", "Si", "W", "W", "W", "W", "W", "W", "W", "W", "W", "W", "W", "W", "W", "W", "W", "W", "Si", "Si", "Si", "Si", "W", "W", "W", "W", "W", "W", "W", "W", "Si", "Si", "Si", "Si", "Si", "Si", "Si", "Si", "Ti", "Ti", "Ti", "Ti", "Ti", "Ti", "Ti", "Ti", "Ti", "Ti", "Ti", "Ti", "Ti", "Ti", "Ti", "N", "N", "N", "N", "N", "N", "N", "N", "N", "N", "N", "N", "N", "N", "N", "Ti", "Ti", "Ti", "Ti", "Ti", "Ti", "Ti", "Ti", "Ti", "Ti", "Ti", "Ti", "Ti", "Ti", "Ti", "N", "N", "N", "N", "N", "N", "N", "N", "N", "N", "N", "N", "N", "N", "N", "Ti", "Ti", "Ti", "Ti", "Ti", "Ti", "Ti", "Ti", "Ti", "Ti", "Ti", "Ti", "Ti", "Ti", "Ti", "N", "N", "N", "N", "N", "N", "N", "N", "N", "N", "N", "N", "N", "N", "N", "Ti", "Ti", "Ti", "Ti", "Ti", "Ti", "Ti", "Ti", "Ti", "Ti", "Ti", "Ti", "Ti", "Ti", "Ti", "N", "N", "N", "N", "N", "N", "N", "N", "N", "N", "N", "N", "N", "N", "N"], "positions_angstrom": [[-3.563, 3.916, 5.769], [-10.785, 3.916, 5.769], [-1.88, 8.55, 5.769], [-9.102, 8.55, 5.769], [-1.138, 3.035, 5.77], [-8.361, 3.035, 5.77], [0.544, 7.67, 5.77], [-6.678, 7.67, 5.77], [-3.191, 1.157, 5.5], [-10.413, 1.157, 5.5], [-1.508, 5.792, 5.5], [-8.73, 5.792, 5.5], [-0.924, 0.335, 6.568], [-8.146, 0.335, 6.568], [0.759, 4.969, 6.568], [-6.464, 4.969, 6.568], [-5.456, 1.98, 6.569], [-12.678, 1.98, 6.569], [-3.773, 6.614, 6.569], [-10.995, 6.614, 6.569], [-4.51, 4.259, 7.984], [-11.732, 4.259, 7.984], [-2.827, 8.893, 7.984], [-10.05, 8.893, 7.984], [-0.186, 2.692, 7.984], [-7.409, 2.692, 7.984], [1.497, 7.326, 7.984], [-5.726, 7.326, 7.984], [-2.771, 2.309, 7.965], [-9.994, 2.309, 7.965], [-1.088, 6.944, 7.965], [-8.311, 6.944, 7.965], [-3.608, 0.009, 7.967], [-10.83, 0.009, 7.967], [-1.925, 4.643, 7.967], [-9.147, 4.643, 7.967], [-5.428, 1.971, 9.3], [-12.65, 1.971, 9.3], [-3.745, 6.605, 9.3], [-10.968, 6.605, 9.3], [-0.952, 0.346, 9.299], [-8.175, 0.346, 9.299], [0.731, 4.98, 9.299], [-6.492, 4.98, 9.299], [-3.19, 1.16, 10.248], [-10.412, 1.16, 10.248], [-1.507, 5.794, 10.248], [-8.729, 5.794, 10.248], [-1.062, 3.008, 10.334], [-8.284, 3.008, 10.334], [0.621, 7.643, 10.334], [-6.601, 7.643, 10.334], [-3.636, 3.943, 10.335], [-10.859, 3.943, 10.335], [-1.953, 8.577, 10.335], [-9.176, 8.577, 10.335], [1.262, 3.476, 11.352], [-5.96, 3.476, 11.352], [2.945, 8.11, 11.352], [-4.277, 8.11, 11.352], [0.421, 1.159, 11.352], [-6.802, 1.159, 11.352], [2.104, 5.793, 11.352], [-5.119, 5.793, 11.352], [-4.47, 1.629, 12.368], [-11.697, 1.627, 12.371], [-2.792, 6.255, 12.356], [-10.015, 6.259, 12.349], [-1.906, 0.692, 12.35], [-9.129, 0.697, 12.356], [-0.224, 5.325, 12.371], [-7.451, 5.322, 12.368], [-2.346, 3.48, 12.475], [-9.574, 3.472, 12.475], [-0.667, 8.101, 12.459], [-7.888, 8.119, 12.459], [-0.099, 2.651, 13.376], [-7.321, 2.657, 13.384], [1.583, 7.301, 13.392], [-5.641, 7.295, 13.372], [-4.6, 4.294, 13.384], [-11.822, 4.302, 13.377], [-2.914, 8.925, 13.373], [-10.138, 8.919, 13.391], [-5.351, 1.942, 14.747], [-12.581, 1.945, 14.751], [-3.656, 6.566, 14.744], [-10.879, 6.561, 14.752], [-1.041, 0.39, 14.751], [-8.266, 0.386, 14.745], [0.658, 5.007, 14.753], [-6.57, 5.009, 14.746], [-0.25, 9.262, 14.722], [-7.482, 9.267, 14.741], [-1.926, 4.625, 14.766], [-9.147, 4.624, 14.756], [-2.774, 2.328, 14.756], [-9.996, 2.327, 14.766], [-1.073, 6.953, 14.741], [-8.305, 6.958, 14.721], [-4.546, 4.281, 16.113], [-11.753, 4.274, 16.11], [-2.866, 8.898, 16.081], [-10.107, 8.89, 16.126], [-0.17, 2.678, 16.109], [-7.375, 2.669, 16.114], [1.552, 7.33, 16.128], [-5.691, 7.322, 16.08], [-2.362, 3.458, 17.187], [-9.56, 3.494, 17.186], [-0.658, 8.13, 17.148], [-7.898, 8.09, 17.15], [-1.904, 0.646, 17.102], [-9.176, 0.672, 17.087], [-0.28, 5.381, 17.06], [-7.502, 5.369, 17.059], [-4.421, 1.582, 17.062], [-11.639, 1.571, 17.055], [-2.744, 6.278, 17.085], [-10.019, 6.308, 17.105], [0.424, 1.153, 18.086], [-6.741, 1.117, 18.088], [2.102, 5.798, 18.089], [-5.181, 5.832, 18.085], [-13.182, 3.474, 18.03], [-5.962, 3.477, 18.117], [-11.503, 8.114, 18.36], [-4.279, 8.108, 18.083], [-12.896, 9.737, 20.374], [-13.139, 6.493, 20.472], [-9.831, 12.745, 20.565], [-15.79, 9.641, 20.423], [-15.937, 6.561, 20.408], [-12.706, 12.79, 20.515], [-18.707, 9.63, 20.356], [-18.765, 6.59, 20.359], [-15.623, 12.715, 20.461], [-21.534, 9.66, 20.407], [-21.685, 6.58, 20.423], [-18.483, 12.776, 20.46], [-9.888, 9.728, 20.475], [-24.58, 6.484, 20.373], [-21.401, 12.698, 20.515], [-11.513, 8.112, 20.236], [-11.658, 4.976, 20.503], [-22.888, 11.211, 20.494], [-14.405, 8.11, 20.429], [-14.585, 5.008, 20.491], [-11.371, 11.244, 20.503], [-17.238, 8.133, 20.508], [-17.459, 4.997, 20.486], [-14.238, 11.221, 20.472], [-20.234, 8.087, 20.506], [-20.371, 5.011, 20.602], [-17.102, 11.212, 20.602], [-23.068, 8.112, 20.431], [-23.235, 5.0, 20.472], [-20.013, 11.224, 20.485], [-11.356, 11.175, 22.561], [-11.514, 8.11, 22.476], [-11.672, 5.046, 22.561], [-14.241, 11.186, 22.561], [-14.389, 8.119, 22.547], [-14.561, 5.038, 22.59], [-17.144, 11.186, 22.555], [-17.297, 8.117, 22.544], [-17.458, 5.048, 22.568], [-20.014, 11.173, 22.567], [-20.176, 8.104, 22.544], [-20.33, 5.036, 22.555], [-22.911, 11.184, 22.59], [-23.084, 8.102, 22.547], [-23.232, 5.035, 22.56], [-12.876, 9.652, 22.501], [-13.035, 6.573, 22.542], [-9.831, 12.745, 22.6], [-15.766, 9.65, 22.515], [-15.93, 6.572, 22.517], [-12.725, 12.749, 22.543], [-18.659, 9.649, 22.543], [-18.814, 6.572, 22.543], [-15.608, 12.742, 22.542], [-21.542, 9.649, 22.517], [-21.707, 6.571, 22.515], [-18.499, 12.749, 22.541], [-9.994, 9.648, 22.543], [-24.597, 6.569, 22.501], [-21.382, 12.74, 22.543], [-12.879, 9.655, 24.679], [-13.038, 6.566, 24.679], [-9.831, 12.745, 24.679], [-15.768, 9.655, 24.679], [-15.927, 6.566, 24.679], [-12.72, 12.745, 24.679], [-18.657, 9.655, 24.679], [-18.816, 6.566, 24.679], [-15.609, 12.745, 24.679], [-21.546, 9.655, 24.679], [-21.705, 6.566, 24.679], [-18.498, 12.745, 24.679], [-9.99, 9.655, 24.679], [-24.594, 6.566, 24.679], [-21.387, 12.745, 24.679], [-11.514, 8.111, 24.68], [-11.673, 5.021, 24.68], [-22.911, 11.2, 24.68], [-14.403, 8.111, 24.68], [-14.562, 5.021, 24.68], [-11.355, 11.2, 24.68], [-17.292, 8.111, 24.68], [-17.451, 5.021, 24.68], [-14.244, 11.2, 24.68], [-20.181, 8.111, 24.68], [-20.34, 5.021, 24.68], [-17.133, 11.2, 24.68], [-23.07, 8.111, 24.68], [-23.229, 5.021, 24.68], [-20.022, 11.2, 24.68], [-11.355, 11.2, 26.792], [-11.514, 8.111, 26.792], [-11.673, 5.021, 26.792], [-14.244, 11.2, 26.792], [-14.403, 8.111, 26.792], [-14.562, 5.021, 26.792], [-17.133, 11.2, 26.792], [-17.292, 8.111, 26.792], [-17.451, 5.021, 26.792], [-20.022, 11.2, 26.792], [-20.181, 8.111, 26.792], [-20.34, 5.021, 26.792], [-22.911, 11.2, 26.792], [-23.07, 8.111, 26.792], [-23.229, 5.021, 26.792], [-12.879, 9.655, 26.792], [-13.038, 6.566, 26.792], [-9.831, 12.745, 26.792], [-15.768, 9.655, 26.792], [-15.927, 6.566, 26.792], [-12.72, 12.745, 26.792], [-18.657, 9.655, 26.792], [-18.816, 6.566, 26.792], [-15.609, 12.745, 26.792], [-21.546, 9.655, 26.792], [-21.705, 6.566, 26.792], [-18.498, 12.745, 26.792], [-9.99, 9.655, 26.792], [-24.594, 6.566, 26.792], [-21.387, 12.745, 26.792]]}, "notes_on_the_results": {"warnings": ["The ceramic's top, from which the height is taken, is at its highest Si, and 0.23 Å above the bare face's. Of the atoms in its outer 1 Å, 1 of 12 Si has risen by 0.23 Å and 1 of 12 Si has sunk by 0.10 Å. The rest have kept their heights within 0.1 Å."]}, "run_times": ["search of a film's placings with PET-MAD (248 atoms): 170 s on 16 vCPUs (AMD EPYC).", "r²SCAN+rVV10 relaxation of a slab (248 atoms): 1,014 s on 60 vCPUs (AMD EPYC).", "r²SCAN+rVV10 relaxation of a slab, 4 runs (120 to 128 atoms): 107 to 552 s each on 16 vCPUs (AMD EPYC)."]}